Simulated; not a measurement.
{"formula": "CaLaRu2Sn2", "space_group": "P4mm", "property": "orbital make-up of the electronic states", "method": {"name": "r²SCAN, with Löwdin's projections of the states", "program": "our DFT code", "known_error": "In our tests on 61 crystals, our DFT code and VASP agreed within 0.05 eV on a centre and 1 point on a share nine times in ten, but another choice of orbitals often changes a share by 10 to 60% of itself, and typically moves a centre by 0.1 eV, or by 0.3 for an early metal's d and 0.7 for a metal's p."}, "notes": ["Our DFT code projects the states on free atoms' orbitals, made orthogonal by Löwdin's method, and our own script averages over energy, so counts and shares are approximate.", "A shell's centre is the mean energy of the middle 80% of its filled states, over all its element's atoms, and its marks are the means around their 10% and 90% points. Its count includes its share of the bonds, so a formally empty shell has one too.", "Energies are from the Fermi level, and states are counted down to −12 eV, or −17 for La 5d, Sn 5s and Sn 5p. A shell may have gaps between its marks, so its centre is a mean and needn't be a level. Weight in a distant band can pull a mark far out, and the centre too.", "Densities of states are of both spins, and are converged to about 5%, except beside narrow peaks and in dips. Those at the Fermi level are averaged over about 0.1 eV, so beside a steep edge they take in its tail.", "The rest of the states lies in shells that aren't named, such as most elements' outer s, or in no orbital, as between the atoms. Most metals' empty p shells aren't projected on, so their neighbours' counts and shares take in part of that weight.", "The empty d shell of Ca is projected on for the shares, and not for the counts.", "The d shells of Ca and La are wide enough to take in part of the neighbours' states, so their weight in the filled states and at the Fermi level can be too high.", "The f shell of La is empty in the free atom, so its count is mixed in from other states, and its weight in the filled states and at the Fermi level depends much on the projection.", "These states are calculated without spin–orbit coupling, which would split Sn 5p."], "structure": {"cell": {"a": 4.591, "c": 6.981}, "sites": [["Ca", "1a", 0, 0, 0], ["La", "1b", 0.5, 0.5, 0.4089], ["Ru", "2c", 0.5, 0, 0.7049], ["Sn", "1a", 0, 0, 0.5063], ["Sn", "1b", 0.5, 0.5, 0.9047]], "relaxed_in": "r²SCAN", "starting_structure": "a calculated one from the Open Quantum Materials Database"}, "values": {"filled_shells": {"La 5d": {"electrons_per_atom": 2.1, "centre_eV": -2.28, "lower_mark_eV": -6.2, "upper_mark_eV": -0.5}, "La 4f": {"electrons_per_atom": 0.2, "centre_eV": -1.65, "lower_mark_eV": -3.8, "upper_mark_eV": -0.4}, "Ru 4d": {"electrons_per_atom": 7.6, "centre_eV": -1.98, "lower_mark_eV": -3.7, "upper_mark_eV": -0.9}, "Sn 5s": {"electrons_per_atom": 1.4, "centre_eV": -7.79, "lower_mark_eV": -8.5, "upper_mark_eV": -4.5}, "Sn 5p": {"electrons_per_atom": 2.9, "centre_eV": -2.69, "lower_mark_eV": -4.1, "upper_mark_eV": -0.8}}, "states_at_the_fermi_level_per_eV_per_atom": 0.59, "mean_states_per_eV_per_atom_in_ranges_from_the_fermi_level": {"−1.5 to 0 eV": 1.01, "−0.3 to 0 eV": 0.51, "0 to 0.3 eV": 0.61, "0 to 1.5 eV": 0.76}, "shares_at_the_fermi_level_percent": {"Ru 4d": 32, "Sn 5p": 23, "La 5d": 23, "Ca 3d": 12, "La 4f": 2, "Sn 5s": 1, "the rest": 8}, "states_at_the_fermi_level_per_eV_per_atom_of_its_element": {"Ca 3d": 0.42, "La 5d": 0.79, "La 4f": 0.073, "Ru 4d": 0.56, "Sn 5s": 0.016, "Sn 5p": 0.4}}, "ground_state": {"method": "r²SCAN", "program": "our DFT code", "energy_above_hull_meV_per_atom": 47, "magnetic_order": "none"}, "notes_on_the_results": {"notes": ["Within 1.5 eV of the Fermi level the density of states, per eV and atom and averaged over about 0.1 eV, is highest (1.90) at −1.10 eV. It stays above half of that from −1.53 to −0.83 eV, which reaches beyond those 1.5 eV. Within 1.5 eV of the Fermi level it is lowest (0.31) at −0.40 eV."]}, "run_times": {"this_property": ["Our DFT code, r²SCAN single point with density of states, 2 runs (6 atoms, 320 k-points, 1,960-point k-mesh for the density of states): 73 to 75 s each on 4 vCPUs (AMD EPYC).", "Of these, the runs added for the analysis of the shells (methods run: r²SCAN) used 4.9 vCPU-minutes.", "Of these, the runs added for the analysis of the Fermi level (methods run: r²SCAN) used 5.0 vCPU-minutes.", "A calculation may also rest on runs that weren't added for it."]}}